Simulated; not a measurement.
{"formula": "Ag8SnTe6", "space_group": "Pmn2_1", "property": "relaxed structure and formation energy", "method": {"name": "r²SCAN+rVV10", "program": "dft"}, "notes": ["The values with spin–orbit coupling rest on a further run, with no atom moved. All the others leave it out.", "The hull is built from a list of measured and predicted phases of these elements, in the same method. Most of those were relaxed by a learned potential and then loosely by DFT, which in a few left the potential's cell as it was.", "In our tests the cohesive energies of 22 transition metals missed by 0.4 eV per atom on average, and a compound carries its elements' errors in proportion.", "A label such as Ag1 counts that element's sites, in the structure's order.", "The formation energy is relative to fcc Ag, grey Sn and trigonal Te.", "r²SCAN+rVV10 puts Cu's and Ag's filled d levels too high, so such a compound's gap is typically 0.6 to 1.1 eV too narrow, and can close."], "caution": "Some of these results are doubtful; see the notes after them.", "values": {"formation_energy_eV_per_atom": -0.069, "energy_above_hull_meV_per_atom": 44, "cohesive_energy_eV_per_atom": 2.99, "band_gap_eV": 0.44, "gap_is_direct": true, "least_direct_gap_eV": 0.44, "density_g_per_cm3": 7.2, "volume_Å3_per_atom": 26.87, "magnetic_order": "none", "formation_energy_with_spin_orbit_eV_per_atom": -0.062, "band_gap_with_spin_orbit_eV": 0.37, "least_direct_gap_with_spin_orbit_eV": 0.37, "dimensions_of_bonding": 3, "is_polar": true, "nearest_neighbours_Å": {"Ag–Te": 2.69, "Sn–Te": 2.7}, "neighbours": {"Ag1": "4 Te (1 at 2.75, 1 at 2.80 and 2 at 2.89 Å) and 2 Ag at 3.00 Å [AgTe₄, with angles of 87, 105, 107 and 136°]", "Ag2": "2 Te at 2.73 Å and 6 Ag (2 at 2.96, 2 at 3.11 and 2 at 3.12 Å) [1 more Te at 3.65 Å]", "Ag3": "3 Te (1 at 2.85, 1 at 2.87 and 1 at 2.97 Å) and 5 Ag at 2.97 to 3.42 Å", "Ag4": "4 Te at 2.80 to 3.13 Å and 3 Ag (1 at 2.96, 1 at 2.99 and 1 at 3.42 Å) [AgTe₄, with angles of 76 to 137°]", "Ag5": "4 Te at 2.69 to 3.29 Å and 3 Ag (1 at 2.99, 1 at 3.11 and 1 at 3.12 Å) [AgTe₄, with angles of 76 to 155°; 1 more Te at 3.91 Å]", "Sn": "4 Te (2 at 2.70, 1 at 2.71 and 1 at 2.72 Å) [SnTe₄ tetrahedron, angles 102 to 112°]", "Te1": "1 Sn at 2.72 Å and 5 Ag (1 at 2.73, 2 at 2.97 and 2 at 3.29 Å)", "Te2": "6 Ag at 2.73 to 2.87 Å", "Te3": "1 Sn at 2.71 Å and 4 Ag (2 at 2.76 and 2 at 3.13 Å)", "Te4": "5 Ag (2 at 2.69, 1 at 2.75 and 2 at 2.80 Å)", "Te5": "1 Sn at 2.70 Å and 4 Ag at 2.85 to 3.07 Å"}, "shortest_distances_of_other_pairs_Å": {"Ag–Sn": 3.71}, "lowest_mixture_of_other_formulas": [{"formula": "Ag2Te", "space_group": "P2_1/c", "share_of_atoms": 0.7, "formation_energy_eV_per_atom": -0.081, "structure_is_from": "the Materials Project"}, {"formula": "AgSnTe2", "space_group": "R-3m", "share_of_atoms": 0.267, "formation_energy_eV_per_atom": -0.208, "structure_is_by_analogy": true}, {"formula": "Te", "share_of_atoms": 0.033}], "energy_above_that_mixture_meV_per_atom": 44}, "structure": {"cell": {"a": 8.429, "b": 8.226, "c": 11.625}, "sites": [["Ag", "2a", 0, 0.1228, 0], ["Ag", "2a", 0, 0.1873, 0.415], ["Ag", "4b", 0.1761, 1.0185, 0.2114], ["Ag", "4b", 0.2282, 0.6159, 0.8336], ["Ag", "4b", 0.2418, 0.6898, 0.0857], ["Sn", "2a", 0, 0.7448, 0.4782], ["Te", "2a", 0, 0.0131, 0.6145], ["Te", "2a", 0, 0.3163, 0.1982], ["Te", "2a", 0, 0.5027, 0.6365], ["Te", "2a", 0, 0.7951, 0.9536], ["Te", "4b", 0.2362, 0.257, 0.8464]], "relaxed_in": "r²SCAN+rVV10", "before_relaxation": {"source": "a calculated one from the Alexandria database", "space_group": "Pmn2_1", "cell": {"a": 8.561, "b": 8.445, "c": 11.808}, "sites": [["Ag", "2a", 0, 0.1158, 0], ["Ag", "2a", 0, 0.2292, 0.4501], ["Ag", "4b", 0.1769, 0.9997, 0.2089], ["Ag", "4b", 0.2274, 0.6062, 0.8426], ["Ag", "4b", 0.2306, 0.6753, 0.1021], ["Sn", "2a", 0, 0.7518, 0.4831], ["Te", "2a", 0, 0.0104, 0.624], ["Te", "2a", 0, 0.2858, 0.2184], ["Te", "2a", 0, 0.5058, 0.6385], ["Te", "2a", 0, 0.7862, 0.9639], ["Te", "4b", 0.2337, 0.2606, 0.8539]]}}, "notes_on_the_results": {"notes": ["DFT reaches this structure both by itself and after a learned potential has taken the relaxation's first steps. No distortion of lower symmetry was looked for, except any that an order of spins or orbitals brings, so the crystal may be unstable against one.", "With a gap as narrow as this crystal's, r²SCAN+rVV10 can put the wrong valley lowest, as it does in Ge.", "The crystal's relaxation moved far from the starting structure.", "Through its 2 to 4 Te, each Ag shares edges with 0 to 3 Ag, and corners with 8 to 15 Ag (Ag–Te–Ag 61 to 144°) and 1 to 3 Sn. Through its 4 Te, Sn shares corners with 17 Ag.", "Another structure of this formula, one built by analogy in space group P1, lies 20 meV per atom above the crystal.", "No moments survive from a start with parallel spins.", "The band gap is direct, at Γ.", "Spin–orbit coupling changes the gap by at most a third, and on average narrows the direct gaps by under a third of the least one, so the bands are taken not to be inverted by it. Its band edges weren't searched for again with spin–orbit coupling, so its gap with that may be too wide."], "on_the_method": {"known_error": "On compounds with a large volume per atom in our tests, it missed measured formation enthalpies by 0.06 eV per atom and volumes by 1.7% on average. Its competing phases and elements may have used any of our builds. Put on one zero, their energies agreed within 0.13 meV per atom in nine of ten, but about one magnetic run in fifty ended in another state."}}, "run_times": {"relaxation_and_ground_state": ["The learned potential PET-MAD, first guess at the structure, which DFT may not use (30 atoms): 21 s on 4 vCPUs (AMD EPYC).", "r²SCAN+rVV10 single point, 6 runs (30 atoms): from 14 s (3×3×3 k-mesh) to 38 s (18 k-points, spin-polarised) on 16 vCPUs (AMD EPYC), summing to 2.7 min.", "r²SCAN+rVV10 relaxation, 2 runs (30 atoms): 55 s (24 k-points, 9 steps) and 56 s (18 k-points, 7 steps) on 16 vCPUs (AMD EPYC).", "r²SCAN+rVV10 single point with band energies, 2 runs (30 atoms, 36 k-points): 20 s (bands at 4 k-points) and 63 s (bands at 66 k-points) on 16 vCPUs (AMD EPYC).", "r²SCAN+rVV10+SOC single point with band energies (30 atoms, 3×3×3 k-mesh, bands at 11 k-points): 93 s on 16 vCPUs (AMD EPYC).", "Together these used 2.0 vCPU-hours."]}}